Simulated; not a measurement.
{"formula": "Nb2WCr", "space_group": "P4/mmm", "property": "relaxed structure and formation energy", "method": {"name": "r²SCAN", "program": "dft", "known_error": "On magnetic metals in our tests, it missed measured formation enthalpies by 0.08 eV per atom and volumes by 2% on average. Its competing phases and elements may have used any of our builds. Put on one zero, their energies agreed within 0.13 meV per atom in nine of ten, but about one magnetic run in fifty ended in another state."}, "notes": ["A learned potential took the relaxation's first steps, and DFT finished it. No distortion of lower symmetry was looked for, except any that an order of spins or orbitals brings, so the crystal may be unstable against one.", "The values with spin–orbit coupling rest on a further run, with no atom moved and the spins started along c. All the others leave it out.", "The hull is built from a list of measured and predicted phases of these elements, in the same method. Most of those were relaxed by a learned potential and then loosely by DFT, which in a few left the potential's cell as it was.", "In our tests the cohesive energies of 22 transition metals missed by 0.4 eV per atom on average, and a compound carries its elements' errors in proportion.", "The states at the Fermi level are averaged over about 0.1 eV.", "The formation energy is relative to bcc Nb, bcc W and antiferromagnetic bcc Cr.", "Our list of phases has no other structure of this formula, so none was compared.", "r²SCAN puts the magnetic metals Cr, Fe and Co too low in energy beside many of their compounds, so one that has been made can seem unstable, most of all where that element is among its competing phases. In our tests, the formation energies of CoSb, Co₂P, Zr₂Co, HfCo₂, FeGe, FeSi and Cr₃Si lay about 0.1 to 0.2 eV per atom above measured ones, but those of Pt's alloys with Cr or Fe (CrPt₃, FePt, FePt₃ and Fe₃Pt) lay about as far below.", "r²SCAN can give a metal moments that are too large, or that the real one lacks, and can choose the wrong order."], "values": {"formation_energy_eV_per_atom": 0.1, "energy_above_hull_meV_per_atom": 129, "cohesive_energy_eV_per_atom": 5.98, "band_gap_eV": 0.0, "states_at_fermi_level_per_eV_per_atom": 0.74, "unenhanced_sommerfeld_coefficient_mJ_per_K2_per_mol_of_atoms": 1.73, "density_g_per_cm3": 10.92, "volume_Å3_per_atom": 16.03, "magnetic_order": "antiferromagnetic", "kind_of_order_is_decided_in_this_method": true, "net_moment_μB_per_formula_unit": 0.0, "formation_energy_with_spin_orbit_eV_per_atom": 0.107, "band_gap_with_spin_orbit_eV": 0.0, "states_at_fermi_level_with_spin_orbit_per_eV_per_atom": 0.73, "dimensions_of_bonding": 3, "is_polar": false, "nearest_neighbours_Å": {"Nb–Cr": 2.75, "Nb–W": 2.75}, "neighbours": {"Nb": "4 W at 2.75 Å, 4 Cr at 2.75 Å and 6 Nb at 3.18 Å", "W": "8 Nb at 2.75 Å, 4 Cr at 3.18 Å and 2 W at 3.18 Å", "Cr": "8 Nb at 2.75 Å, 4 W at 3.18 Å and 2 Cr at 3.18 Å"}, "lowest_mixture_of_other_formulas": [{"formula": "NbW", "space_group": "Fd-3m", "share_of_atoms": 0.5, "formation_energy_eV_per_atom": -0.058, "structure_is_from": "OQMD"}, {"formula": "Cr", "share_of_atoms": 0.25}, {"formula": "Nb", "share_of_atoms": 0.25}], "energy_above_that_mixture_meV_per_atom": 129}, "structure": {"cell": {"a": 4.491, "c": 3.178}, "sites": [["Nb", "2e", 0, 0.5, 0.5], ["W", "1a", 0, 0, 0], ["Cr", "1c", 0.5, 0.5, 0]], "relaxed_in": "r²SCAN", "before_relaxation": {"source": "a calculated one from the Alexandria database", "space_group": "P4/mmm", "cell": {"a": 4.501, "c": 3.188}, "sites": [["Nb", "2e", 0, 0.5, 0.5], ["W", "1a", 0, 0, 0], ["Cr", "1c", 0.5, 0.5, 0]]}}, "run_times": {"relaxation_and_ground_state": ["The learned potential PET-OMat, first guess at the structure, which DFT may not use (4 atoms): 13 s on 4 vCPUs (Intel Xeon).", "r²SCAN single point, 16 runs: from 9 s (4 atoms, 175 k-points, spin-polarised) to 47 s (16 atoms, 128 k-points, spin-polarised, light settings) on 4 vCPUs (Intel Xeon), summing to 6.8 min.", "r²SCAN single point (16 atoms, 128 k-points, spin-polarised, light settings): 17 s on 16 vCPUs (Intel Xeon).", "r²SCAN relaxation, 2 runs (4 atoms, spin-polarised, 6 steps): 23 s (504 k-points) and 30 s (588 k-points) on 4 vCPUs (Intel Xeon).", "r²SCAN relaxation, 4 runs (spin-polarised): from 10 s (4 atoms, 3,328 k-points, 5 steps) to 25 s (4 atoms, 3,328 k-points, 4 steps) on 16 vCPUs, summing to 82 s.", "r²SCAN single point (4 atoms, 432 k-points, spin-polarised, light settings): 17 s on 4 vCPUs (Intel Xeon).", "r²SCAN single point (8 atoms, 640 k-points, spin-polarised): 66 s on 16 vCPUs (Intel Xeon).", "r²SCAN single point with band energies (8 atoms, 704 k-points, bands at 182 k-points, spin-polarised): 7 s on 16 vCPUs (AMD EPYC).", "r²SCAN single point with density of states (8 atoms, 225 k-points, 1,800-point k-mesh for the density of states, spin-polarised): 11 s on 16 vCPUs (Intel Xeon).", "r²SCAN+SOC single point with density of states (8 atoms, 225 k-points, 1,800-point k-mesh for the density of states): 38 s on 16 vCPUs (Intel Xeon).", "Together these used 92 vCPU-minutes."]}}